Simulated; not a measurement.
{"formula": "BeH2", "space_group": "Ibam", "property": "the elastic constants, and the bulk, shear and Young's moduli", "method": {"name": "small strains, starting from the crystal as relaxed in revPBE", "program": "our DFT code", "run_in": "revPBE", "as_run": ["Our DFT code strained the relaxed crystal, in revPBE."], "by_quantity": ["bulk modulus: revPBE, Hill's mean"], "in_general": "The cell is strained slightly along each independent direction, its atoms are relaxed, and the elastic constants are read from the stresses, in the ground state's own method and magnetic order. The moduli are Hill's means for a dense polycrystal at 0 K. They say how a perfect crystal gives at first, and nothing of when it yields or breaks. Our DFT code, VASP or ABINIT gives the forces and stresses, and our own scripts fit the constants to them. Outside our DFT code they also relax the atoms, and they correct VASP's stress for its cutoff."}, "notes": ["Our DFT code strained the relaxed crystal, in revPBE."], "structure": {"cell": {"a": 4.291, "b": 9.148, "c": 7.748}, "sites": [["Be", "4a", 0, 0, 0.25], ["Be", "8j", 0.1201, 0.1673, 0], ["H", "8j", 0.2107, 0.8038, 0], ["H", "16k", 0.2147, 0.0874, 0.1512]], "relaxed_in": "revPBE", "starting_structure": "a measured one from the Crystallography Open Database"}, "values": {"bulk_modulus_in_GPa": 19, "shear_modulus_in_GPa": 22, "Young's_modulus_in_GPa": 47}, "notes_on_the_results": {"notes": ["Elastic constants in GPa (atoms relaxed under strains of about 1%, x along a and y in the plane of a and b): C₁₁ = 33.1, C₁₂ = −2.8, C₁₃ = 0.0, C₂₂ = 58.2, C₂₃ = 8.7, C₃₃ = 81.4, C₄₄ = 29.5, C₅₅ = 12.3, C₆₆ = 20.2.", "A polycrystal, by Hill's mean: bulk modulus 18.7 GPa, shear modulus 21.9 GPa, Young's modulus 47.3 GPa, Poisson's ratio 0.08."]}, "run_times": {"this_calculation": ["Our DFT code, revPBE relaxation in a fixed cell for the elastic constants, 6 runs (18 atoms, 144 k-points): from 5 s to 12 s (both of those: 4 steps) on 16 vCPUs, summing to 41 s.", "Our DFT code, revPBE relaxation in a fixed cell for the elastic constants (18 atoms, 144 k-points, 1 step): 5 s on 4 vCPUs (AMD EPYC).", "Together these used 11 vCPU-minutes."]}}